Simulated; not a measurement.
{"formula": "KMg3In2", "space_group": "Immm", "property": "plasma frequency and Fermi velocity", "method": {"name": "r²SCAN", "program": "The DFT code and BoltzTraP2 26.3.1", "known_error": "In our tests on 28 metals, its plasma frequencies missed the measured ones by 13% in the median and were mostly too high, most of all in the magnets Fe and FeSn, at 1.7 and 2.6 times the measured."}, "notes": ["BoltzTraP2 interpolated the bands from 2002 irreducible k-points. The sums over the Fermi surface are at 300 K, without spin–orbit coupling. The plasma frequency is Drude's, unscreened. All electrons are taken to have one mean free path λ, which isn't calculated. Correlations that make electrons heavier are left out."], "structure": {"cell": {"a": 4.424, "b": 8.553, "c": 17.621}, "sites": [["K", "4i", 0, 0, 0.4039], ["Mg", "4j", 0.5, 0, 0.0828], ["Mg", "8l", 0, 0.1902, 0.1788], ["In", "4g", 0, 0.1893, 0], ["In", "4j", 0.5, 0, 0.2473]], "relaxed_in": "r²SCAN", "starting_structure": "a calculated one from the Alexandria database"}, "values": {"plasma_frequency_eV": 4.06, "rms_fermi_velocity_1e5_m_per_s": 5.69, "resistivity_times_mean_free_path_1e-16_ohm_m2": 18.8, "lowest_plasma_frequency_eV": 2.93, "highest_plasma_frequency_eV": 5.51, "resistivity_times_mean_free_path_along_best_axis_1e-16_ohm_m2": 11.9, "resistivity_times_mean_free_path_along_worst_axis_1e-16_ohm_m2": 28.2}, "ground_state": {"method": "r²SCAN", "program": "dft", "energy_above_hull_meV_per_atom": 26, "magnetic_order": "none"}, "notes_on_the_results": {"notes": ["The plasma frequency is 5.51 eV along a, 3.23 along c and 2.93 along b, with a root mean square of 4.06. On their own k-mesh, these sums have 0.54 states per eV and atom at the Fermi level.", "The resistivity times λ is 11.9 × 10⁻¹⁶ Ω m² along a, 24.9 along c and 28.2 along b, with a harmonic mean of 18.8."]}, "run_times": {"this_property": ["r²SCAN single point with band energies, 9 runs (12 atoms, 135 k-points): from 6 s (bands at 112 k-points) to 94 s (bands at 2,002 k-points) on 16 vCPUs, summing to 4.2 min.", "BoltzTraP2, band interpolation and Boltzmann transport, 5 runs (12 atoms): from 4 s (6 bands, 60 irreducible k-points) to 32 s (7 bands, 2,002 irreducible k-points) on 4 vCPUs (AMD EPYC), summing to 55 s.", "Together these used 71 vCPU-minutes."]}}